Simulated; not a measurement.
{"formula": "Y2VO5", "space_group": "C2/c", "property": "surface energy and band edges", "of": {"face": "(0 0 1)", "termination": "YO, with O at 0.47 Å beneath it as cut"}, "method": {"name": "r²SCAN+U (U = 1 eV on V) on a slab, with HSE06 for the band edges that are marked so", "program": "dft", "known_error": "Magnets with a gap are untested, and on ten faces of other crystals ionisation energies were on average 0.8 eV too low in r²SCAN and 0.4 eV off in HSE06, and up to 1.7 and 1.1 too low. No slab in those tests had a U."}, "notes": ["The slab was started in the crystal's magnetic order, and no other was tried at the face.", "The moments are sizes, for each element's outermost atoms, however deep those lie. Each is within a sphere whose radius is about 0.4 of its atom's shortest bond, so a change in that bond at the face changes the value by that alone.", "The cut breaks 15.5 Y–O (2.19 to 2.39 Å) bonds per nm², for the two new faces together.", "The slab is bare and stoichiometric. A learned potential (PET-OMat) chose its cut and starting positions, from which r²SCAN+U relaxed it, with its middle held. A reconstruction may have been missed.", "The remaining notes are on the crystal's structure and ground state.", "r²SCAN+U can choose the wrong magnetic order, or give one to a crystal that really has none.", "A U can give moments to a compound with one d electron that really has none, as it does the metal SrVO₃, and VO₂, whose ions really pair."], "caution": "Some of these results are doubtful; see the notes after them.", "structure": {"cell": {"a": 15.082, "b": 6.828, "c": 10.26, "beta": 121.75}, "sites": [["Y", "8f", 0.0326, 0.2396, 0.4557], ["Y", "8f", 0.1339, 0.1417, 0.8328], ["V", "8f", 0.1856, 0.4038, 0.3102], ["O", "8f", 0.0202, 0.1036, 0.903], ["O", "8f", 0.078, 0.515, 0.1473], ["O", "8f", 0.1115, 0.191, 0.3084], ["O", "8f", 0.194, 0.1596, 0.6674], ["O", "8f", 0.2064, 0.4298, 0.9576]], "relaxed_in": "r²SCAN+U (U = 1 eV on V)", "starting_structure": "a calculated one from the Materials Project", "slab": {"atoms": 96, "thickness_A": 26.2, "surface_cell": {"a": 6.83, "b": 8.28, "gamma": 114.4}}}, "values": {"surface_energy_J_per_m2": 1.18, "ionisation_energy_eV": 3.6, "electron_affinity_eV": 2.43, "ionisation_energy_hse06_eV": 4.58, "electron_affinity_hse06_eV": 1.8, "gap_at_face_eV": 1.17, "tensile_surface_stress_averaged_over_directions_N_per_m": 0.2, "outer_atoms_move_out_from_slab_middle_A": {"O": -0.08, "Y": -0.3}, "moment_within_spheres_of_topmost_atoms_μB": {"V": 0.68}, "their_moment_within_spheres_in_the_crystal_μB": {"V": 0.71}}, "ground_state": {"method": "r²SCAN+U", "program": "dft", "energy_above_hull_meV_per_atom": 68, "magnetic_order": "ferromagnetic", "kind_of_order_is_decided_in_this_method": false}, "notes_on_the_results": {"notes": ["In HSE06 the crystal and the slab may have their open shells in different states, so its band edges are less sure.", "In the slab's middle, the orbitals that have a U started from the crystal's own filling. Near its faces they went on from a thinner slab's, which had started from that too. The free atoms were slightly shaken. Some or all of the outer V ions ended in another filling than the crystal's. The outer ions' other fillings weren't searched, and one may lie lower.", "Another cut of this face, which the learned potential puts about as low or lower, wasn't calculated to the end or failed a check.", "The remaining notes are on the crystal's structure and ground state.", "The magnetic order is undecided, since the lowest states are too close to rank with confidence.", "The gap depends on the order: in r²SCAN+U and on the same k-points, another state, with opposed spins and no net moment, has a gap that is 0.10 eV wider."]}, "run_times": {"this_property": ["The learned potential PET-OMat, first guess at the structure, which DFT may not use (32 atoms): 10 s on 4 vCPUs (AMD EPYC).", "The learned potential PET-OMat, screening and relaxations of candidate slabs, 4 runs: from 1.8 min (at most 96 atoms, 1 face) to 11 min (at most 96 atoms, 12 faces) on 16 vCPUs, summing to 20 min.", "r²SCAN+U relaxation in a fixed cell, 10 runs (spin-polarised): from 4.3 min (32 atoms, 3×3×3 k-mesh, 6 steps) to 47 min (96 atoms, 6 k-points, cell with vacuum, 8 steps) on 16 vCPUs (AMD EPYC), summing to 3.9 h.", "r²SCAN+U single point, 14 runs (spin-polarised): from 22 s (32 atoms, 3×3×3 k-mesh) to 11 min (96 atoms, 9 k-points, cell with vacuum) on 16 vCPUs (AMD EPYC), summing to 55 min.", "r²SCAN+U single point with band energies, 3 runs (96 atoms, 9 k-points, spin-polarised, cell with vacuum): from 18 min (bands at 17 k-points) to 23 min (bands at 20 k-points) on 32 vCPUs (Intel Xeon), summing to 60 min.", "r²SCAN+U single point with band energies (32 atoms, 18 k-points, bands at 1 k-point, spin-polarised): 23 s on 16 vCPUs (AMD EPYC).", "HSE06 single point with band energies (32 atoms, 18 k-points, bands at 3 k-points, spin-polarised): 11 min on 16 vCPUs (AMD EPYC).", "HSE06 single point, unfinished, 2 runs (64 atoms, 4 k-points, spin-polarised, cell with vacuum): 6.7 to 20 h each on 16 vCPUs (AMD EPYC).", "HSE06 single point (64 atoms, 4 k-points, spin-polarised, cell with vacuum): 94 min on 16 vCPUs (AMD EPYC).", "Together these used 570 vCPU-hours.", "These runs were for 4 cuts of its faces together."]}}